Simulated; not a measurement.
{"conductor": "Ru (hcp)", "grain_boundary": "asymmetric 70° boundary (10 -6 -4 1)/(8 -6 -2 -9)", "guest": "O", "series": ["One O atom in each repeat of the asymmetric 70° boundary (10 -6 -4 1)/(8 -6 -2 -9) of Ru (hcp)"], "method_of_the_energies": "Plane-wave PAW DFT in our DFT code, at 0 K, without vibrations or spin–orbit coupling. The periodic cell has 238 atoms, and two boundaries about 16 Å apart, which an inversion makes alike. r²SCAN relaxed its atoms (to 0.015 eV/Å, on a coarser mesh, and without the program's test for saddles) and its third vector. The energies are single points on a mesh of 20 k-points in the whole zone, in a single layer along the normal, with a Gaussian smearing of 0.15 eV extrapolated to none, and with the search for lower electronic states on. Those in PBEsol and RPBE are on r²SCAN's structures, scaled evenly to each method's own bulk volume. The plane waves fade out smoothly around 540 eV in r²SCAN, 510 eV in PBEsol and 510 eV in RPBE. The segregation energy is the cost of moving the guest to the boundary from the perfect crystal, so a negative one favours the boundary. In the perfect crystal the guest has the lowest of 3 forms that r²SCAN relaxed, in holes that a learned potential proposed or in an atom's place. That cell is fixed, and has 144 sites and 66 k-points. Any of the host's atoms that are gained or lost count at the bulk's energy. The clean boundary has the same cutoffs and k-points.", "method_of_the_resistance": "Landauer transmission at zero bias between two semi-infinite perfect crystals, from plane-wave PAW DFT in our DFT code, in r²SCAN, PBEsol and LAK (the meta-GGA of Lebeda, Aschebrock and Kümmel), all on one structure. The junction's potential comes from a slab of 344 atoms, with about 15 Å or more of each crystal, k-points that span 38 Å or more, a Gaussian smearing of 0.1 eV and no search for lower electronic states. Each crystal's potential comes from a bulk run of its own. The plane waves fade out smoothly around 540 eV in r²SCAN, 510 eV in PBEsol and 570 eV in LAK. The conductance per area, G, is averaged over the electrons' energies at 300 K, with the atoms at rest, and is summed over 52 inequivalent k-points in r²SCAN, on a fixed mesh of 10×10. With G₁ and G₂ the perfect crystals' ballistic conductances, the specific resistance is 1/G − (1/G₁ + 1/G₂)/2, a formula that takes the arriving electrons' directions to be randomised. 1 fΩ m² is 10⁻¹⁵ Ω m². The junction is one boundary of the periodic cell, cut midway to the next on each side, and not relaxed again. The program's second, refined self-consistent run was left out.", "structure_found_by": "The clean boundary is the lowest that r²SCAN relaxed after a search on learned potentials. The learned potential PET-MAD relaxed one O atom in each of 152 of the boundary's holes, which gave 137 unlike sites that lie within 4 Å of its plane and beside a disturbed atom. This series takes that potential's three lowest, and others spread evenly over its ranks. This one was number 71 from the lowest, and r²SCAN relaxed it, with no annealing. The guests repeat with the cell.", "tests": "For three lone O and C atoms at such boundaries in Ru and Cu, finer meshes at the boundary changed the segregation energy by at most 0.025 eV (2.5%). A finer sum over k-points, with 15 Å of each crystal in place of 11, changed the added resistance by at most 3% of itself. Thicker grains weren't tested with a guest. Without one, grains about 1.7 times as thick changed the resistance by 7% in MoSi2, by 4% in Cu and by under 2% in seven other conductors. On 15 ordered grain boundaries in 11 conductors, 25 Å of each crystal in the slab changed the resistance by at most 0.5%. As a second code, SIESTA with TBtrans repeated 21 of our smaller general boundaries and faults in PBEsol, on the same structures and by the same formula. Of those, 9 had guests, and all were drawn at random. Our DFT code's whole resistance differed from SIESTA's by a median 0.9%, and by at most 19%.", "lab_check": "We found no usable measurement of what a known amount of an impurity adds to a boundary's resistance. On elemental metals' clean boundaries this method missed its lab check, as in earlier studies, since real polycrystals resisted up to several times as much. These energies haven't been compared with measurements.", "geometry": {"chosen": "At random, from the boundaries with unlike planes on the two sides that fit a small periodic cell, are turned by over 15° and lie over 10° from a symmetric one. It stands for a general boundary, but isn't a draw from a real film's.", "lower grain": {"plane": "(10 -6 -4 1)", "along_x": "[0 -1 1 -2]"}, "upper grain": {"plane": "(8 -6 -2 -9)", "along_x": "[-2 -5 7 0]"}, "disorientation_deg": 70, "that_smallest_equivalent_rotation's_axis_from_the_boundary's_normal_deg": 36, "largest_strain_of_either_grain_in_the_plane_percent": 0.14, "r²SCAN_lattice_constants_A": [2.704, 2.704, 4.262]}, "guests_per_nm2": 0.99, "segregation_energy_eV": {"r²SCAN": -1.1, "PBEsol": -1.07, "RPBE": -0.99}, "second_code": {"about": "The segregation energy in eV, from r²SCAN single points without spin in both programs, on the same structures and the same coarser k-points. VASP's cutoff is 600 eV.", "our DFT code": -1.049, "VASP": -1.041, "difference_percent": -0.8}, "resistance": {"r²SCAN": {"specific_resistance_fOhm_m2": 0.89, "conductance_per_fOhm_m2": 0.6561, "perfect_crystal's_ballistic_conductance_per_fOhm_m2": {"lower grain": 1.48, "upper grain": 1.69}, "percent_of_channels_reflected": {"lower grain": 55.8, "upper grain": 61.1}, "percent_that_must_reflect_for_want_of_a_channel_at_the_same_wavevector_of_this_cell": {"lower grain": 0.0, "upper grain": 12.0}, "change_in_the_resistance_on_every_other_k_point_percent": 0.9}, "PBEsol": {"specific_resistance_fOhm_m2": 0.892, "conductance_per_fOhm_m2": 0.6542, "perfect_crystal's_ballistic_conductance_per_fOhm_m2": {"lower grain": 1.48, "upper grain": 1.68}, "percent_of_channels_reflected": {"lower grain": 55.7, "upper grain": 61.0}, "percent_that_must_reflect_for_want_of_a_channel_at_the_same_wavevector_of_this_cell": {"lower grain": 0.0, "upper grain": 13.0}, "change_in_the_resistance_on_every_other_k_point_percent": 0.6}, "LAK": {"specific_resistance_fOhm_m2": 0.9, "conductance_per_fOhm_m2": 0.6524, "perfect_crystal's_ballistic_conductance_per_fOhm_m2": {"lower grain": 1.48, "upper grain": 1.69}, "percent_of_channels_reflected": {"lower grain": 56.1, "upper grain": 61.3}, "percent_that_must_reflect_for_want_of_a_channel_at_the_same_wavevector_of_this_cell": {"lower grain": 0.0, "upper grain": 12.0}, "change_in_the_resistance_on_every_other_k_point_percent": 0.7}}, "its_range_across_methods_as_percent_of_their_mean": 1.0, "resistivity_that_one_such_boundary_across_a_line_every_10_nm_would_add_uOhm_cm": {"r²SCAN": 8.9, "PBEsol": 8.92, "LAK": 9.0}, "the_clean_boundary": {"r²SCAN_energy_J_m2": 2.21, "specific_resistance_fOhm_m2": {"r²SCAN": 0.76, "PBEsol": 0.763, "LAK": 0.765}}, "added_resistance": {"fOhm_m2": {"r²SCAN": 0.131, "PBEsol": 0.129, "LAK": 0.135}, "as_percent_of_the_clean": {"r²SCAN": 17.2, "PBEsol": 16.9, "LAK": 17.6}, "agreement": "Every method has the resistance rise.", "fOhm_m2_on_every_other_k_point": {"r²SCAN": 0.136, "PBEsol": 0.134, "LAK": 0.138}}, "the_boundary": {"about": "In r²SCAN, against the perfect crystal with as many atoms. An atom is disturbed if its dozen or so nearest neighbours lie, as a root mean square, over 0.26 Å from their places on either side. Those counts, the distances and the holes are of the host's atoms alone. A guest's neighbours reach to 1.25 times its shortest bond to another element, allowing for the atoms' sizes.", "guests": [{"height_over_the_boundary's_plane_A": -2.2, "neighbours_A": [["Ru", 2.05], ["Ru", 2.1], ["Ru", 2.1], ["Ru", 2.12], ["Ru", 2.23]], "Voronoi_volume_A3": 10.9, "Bader_charge_e": -0.98}], "the_guest_in_the_bulk": {"sort": "an added atom", "neighbours_A": [["Ru", 1.88], ["Ru", 1.91], ["Ru", 1.91], ["Ru", 1.91]], "Voronoi_volume_A3": 9.9, "Bader_charge_e": -0.98}, "farthest_that_a_host_atom_moved_A": 1.37, "with_the_guests": {"repeat's_area_A2": 100.7, "excess_volume_A3_per_A2": 0.39, "disturbed_atoms_per_nm2": 44.7, "thickness_of_their_layer_A": 7.8, "change_in_pairs_within_3.24_A_per_nm2": {"Ru–Ru": -24.8}, "shortest_distances_A": {"Ru–Ru": {"here": 2.39, "in_the_bulk": 2.64}}, "roomiest_hole's_distance_to_its_atoms_A": {"here": 2.1, "in_the_bulk": 1.89}}, "clean": {"repeat's_area_A2": 100.7, "excess_volume_A3_per_A2": 0.29, "disturbed_atoms_per_nm2": 38.7, "thickness_of_their_layer_A": 6.9, "change_in_pairs_within_3.24_A_per_nm2": {"Ru–Ru": -16.9}, "shortest_distances_A": {"Ru–Ru": {"here": 2.39, "in_the_bulk": 2.64}}, "roomiest_hole's_distance_to_its_atoms_A": {"here": 2.11, "in_the_bulk": 1.89}}}, "structure": {"repeat_in_the_plane_A": [[9.7382, 0.0, 0.0], [4.1066, 10.3436, 0.0]], "lower_crystal": {"fills_the_heights_below_A": -0.134, "vectors_A": [[-9.7382, 0.0, 0.0], [-4.1066, -10.3436, 0.0], [-3.7427, -2.0334, 0.2681]], "atoms_A": [["Ru", 5.054, 1.687, -1.586], ["Ru", 3.558, 0.169, -0.022]]}, "atoms_between_A": [["Ru", 3.569, 0.169, -0.015], ["Ru", 10.276, 10.175, 0.015], ["Ru", 3.919, 8.489, 0.277], ["Ru", 6.547, 8.144, 0.303], ["Ru", 9.918, 6.438, 0.545], ["Ru", 2.809, 6.105, 0.546], ["Ru", 6.18, 4.412, 0.781], ["Ru", 8.781, 4.059, 0.809], ["Ru", 2.449, 2.368, 1.035], ["Ru", 5.069, 2.038, 1.102], ["Ru", 8.414, 0.347, 1.306], ["Ru", 1.319, 0.01, 1.35], ["Ru", 8.794, 8.657, 1.591], ["Ru", 11.407, 8.334, 1.642], ["Ru", 5.062, 6.614, 1.838], ["Ru", 7.664, 6.268, 1.925], ["Ru", 11.041, 4.581, 2.072], ["Ru", 3.939, 4.26, 2.157], ["Ru", 9.929, 2.168, 2.41], ["Ru", 7.302, 2.563, 2.45], ["Ru", 3.535, 0.53, 2.686], ["Ru", 6.176, 0.185, 2.699], ["Ru", 3.898, 8.843, 2.916], ["Ru", 6.493, 8.504, 2.961], ["Ru", 9.922, 6.827, 3.143], ["Ru", 2.827, 6.513, 3.189], ["Ru", 6.196, 4.767, 3.49], ["Ru", 8.834, 4.41, 3.51], ["Ru", 5.049, 2.422, 3.763], ["Ru", 2.459, 2.669, 3.767], ["Ru", 8.374, 0.667, 3.944], ["Ru", 1.297, 0.318, 4.022], ["Ru", 8.816, 9.031, 4.199], ["O", 10.804, 4.165, 4.253], ["Ru", 11.415, 8.582, 4.473], ["Ru", 7.6, 6.686, 4.521], ["Ru", 5.023, 7.077, 4.633], ["Ru", 3.956, 4.66, 4.726], ["Ru", 9.953, 2.479, 5.045], ["Ru", 7.268, 2.972, 5.178], ["Ru", 11.167, 5.961, 5.27], ["Ru", 3.511, 0.795, 5.389], ["Ru", 6.148, 0.53, 5.443], ["Ru", 6.95, 8.639, 6.036], ["Ru", 8.751, 5.081, 6.041], ["Ru", 9.432, 7.769, 6.221], ["Ru", 6.093, 5.212, 6.238], ["Ru", 4.87, 2.812, 6.281], ["Ru", 8.646, 0.119, 6.344], ["Ru", 4.284, 8.195, 6.611], ["Ru", 1.306, 0.168, 6.634], ["Ru", 2.269, 2.706, 6.74], ["Ru", 3.383, 5.048, 7.092], ["Ru", 11.742, 7.364, 7.181], ["Ru", 9.301, 2.397, 7.383], ["Ru", 10.611, 4.774, 7.57], ["Ru", 6.771, 1.863, 7.66], ["Ru", 10.964, 9.596, 7.773], ["Ru", 7.526, 6.807, 7.906], ["Ru", 7.766, 4.256, 8.144], ["Ru", 4.045, 1.502, 8.237], ["Ru", 8.548, 9.214, 8.259], ["Ru", 4.931, 6.465, 8.547], ["Ru", 5.271, 3.831, 8.609], ["Ru", 5.933, 8.86, 8.635], ["Ru", 1.468, 1.243, 8.832], ["Ru", 2.627, 3.521, 9.158], ["Ru", 12.008, 6.095, 9.236], ["Ru", 8.619, 0.782, 9.31], ["Ru", 13.072, 8.496, 9.342], ["Ru", 9.332, 5.766, 9.631], ["Ru", 9.742, 3.16, 9.743], ["Ru", 5.955, 0.386, 9.853], ["Ru", 10.456, 8.149, 9.883], ["Ru", 6.713, 5.409, 10.163], ["Ru", 7.109, 2.759, 10.221], ["Ru", 7.822, 7.793, 10.375], ["Ru", 3.325, 0.041, 10.41], ["Ru", 4.132, 5.05, 10.687], ["Ru", 4.482, 2.391, 10.732], ["Ru", 4.837, 10.018, 10.899], ["Ru", 5.229, 7.43, 10.964], ["Ru", 11.231, 4.667, 11.277], ["Ru", 1.87, 2.049, 11.312], ["Ru", 11.952, 9.646, 11.467], ["Ru", 12.353, 7.06, 11.55], ["Ru", 8.605, 4.305, 11.764], ["Ru", 8.975, 1.654, 11.796], ["Ru", 9.325, 9.284, 11.995], ["Ru", 9.713, 6.678, 12.064], ["Ru", 5.988, 3.917, 12.303], ["Ru", 6.354, 1.298, 12.339], ["Ru", 6.72, 8.915, 12.531], ["Ru", 7.1, 6.317, 12.61], ["Ru", 3.368, 3.56, 12.84], ["Ru", 3.739, 0.936, 12.873], ["Ru", 4.106, 8.562, 13.092], ["Ru", 4.483, 5.944, 13.138], ["Ru", 10.465, 3.186, 13.376], ["Ru", 1.111, 0.572, 13.405], ["Ru", 11.21, 8.186, 13.631], ["Ru", 11.596, 5.57, 13.691], ["Ru", 7.851, 2.822, 13.9], ["Ru", 8.231, 0.197, 13.939], ["Ru", 8.595, 7.814, 14.163], ["Ru", 8.973, 5.203, 14.211], ["Ru", 5.232, 2.456, 14.437], ["Ru", 9.713, 10.181, 14.472], ["Ru", 5.973, 7.445, 14.7], ["Ru", 6.352, 4.835, 14.747], ["Ru", 2.61, 2.086, 14.968], ["Ru", 7.091, 9.814, 15.01], ["Ru", 3.353, 7.08, 15.239], ["Ru", 3.731, 4.465, 15.285], ["Ru", 9.724, 1.718, 15.51], ["Ru", 4.471, 9.448, 15.552], ["Ru", 10.466, 6.712, 15.775], ["Ru", 10.844, 4.096, 15.822], ["Ru", 7.105, 1.352, 16.044], ["Ru", 11.588, 9.078, 16.088]], "upper_crystal": {"fills_the_heights_above_A": 16.198, "vectors_A": [[-9.7382, 0.0, 0.0], [-4.1066, -10.3436, 0.0], [0.7426, 4.988, 0.2679]], "atoms_A": [["Ru", 7.846, 6.34, 16.31], ["Ru", 8.224, 3.724, 16.354]]}}, "run_times": ["relaxations of the guest in the boundary's holes, on the learned potential PET-MAD (238 atoms): 637 s on 32 vCPUs (AMD EPYC).", "r²SCAN relaxation of the boundary with its guest, in our DFT code (238 atoms): 22 s on one H200.", "r²SCAN single points of the grains' perfect crystals, in our DFT code, 2 runs (2 atoms): 10 to 12 s each on one H200.", "r²SCAN relaxation of the clean boundary, in our DFT code (236 atoms): 16 s on one H200.", "relaxations of the guest in the perfect crystal's holes, on the learned potential PET-MAD (145 atoms): 95 s on 16 vCPUs (Intel Xeon).", "r²SCAN relaxation of the guest in the perfect crystal, in our DFT code, 3 runs (144 to 145 atoms): 184 to 344 s each on 16 vCPUs (AMD EPYC).", "r²SCAN single point of the perfect supercell, in our DFT code (144 atoms): 56 s on 16 vCPUs (AMD EPYC).", "r²SCAN single point of the guest in the perfect crystal, in our DFT code (145 atoms): 90 s on one H200.", "r²SCAN single point of the perfect supercell, in our DFT code (144 atoms): 72 s on one H200.", "PBEsol relaxation of the bulk, in our DFT code (2 atoms): 8 s on 16 vCPUs (AMD EPYC).", "PBEsol single point of the guest in the perfect crystal, in our DFT code (145 atoms): 56 s on one H200.", "PBEsol single point of the perfect supercell, in our DFT code (144 atoms): 40 s on one H200.", "RPBE relaxation of the bulk, in our DFT code (2 atoms): 9 s on 16 vCPUs (AMD EPYC).", "RPBE single point of the guest in the perfect crystal, in our DFT code (145 atoms): 57 s on one H200.", "RPBE single point of the perfect supercell, in our DFT code (144 atoms): 44 s on one H200.", "r²SCAN single point of the bicrystal with its guests, in our DFT code (238 atoms): 93 s on one H200.", "PBEsol single point of the bicrystal with its guests, in our DFT code (238 atoms): 53 s on one H200.", "PBEsol single points of the grains' perfect crystals, in our DFT code (2 atoms): 13 s on one H200.", "RPBE single point of the bicrystal with its guests, in our DFT code (238 atoms): 57 s on one H200.", "RPBE single points of the grains' perfect crystals, in our DFT code (2 atoms): 9 s on one H200.", "r²SCAN single point of the bicrystal, in our DFT code (236 atoms): 90 s on one H200.", "PBEsol single point of the bicrystal, in our DFT code (236 atoms): 50 s on one H200.", "RPBE single point of the bicrystal, in our DFT code (236 atoms): 46 s on one H200.", "r²SCAN transmission in our DFT code, 2 runs (343 to 344 atoms): 297 to 309 s each on one H200.", "PBEsol transmission in our DFT code, 2 runs (343 to 344 atoms): 279 s each on one H200.", "LAK transmission in our DFT code, 2 runs (343 to 344 atoms): 324 to 342 s each on one H200.", "r²SCAN relaxation of the boundary with its guests taken out again, in our DFT code (236 atoms): 44 s on one H200."]}